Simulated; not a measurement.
{"formula": "Gd5Sn4", "space_group": "Pnma", "property": "Bader charges", "method": {"name": "r²SCAN, with Bader's analysis of the density", "program": "our DFT code", "known_error": "In our tests on over 100 crystals, our DFT code's and VASP's mean charges of an element differed by 0.01 e in the median, and by about 0.3 e at most, in perchlorates, where our DFT code's match a calculation with all the electrons."}, "notes": ["Sites are numbered by element in the order of the structure's list, and are given only where an element's atoms differ by 0.05 e or more.", "A Bader charge is not an oxidation state: in a salt it's usually smaller, and in an alloy it also counts how the atoms share the space.", "Our own script averages the atoms' charges, and gives any maximum of the density on a bond between two like atoms of a non-metal or metalloid to those atoms.", "Electrons between the atoms, as in an electride, count as an atom's unless the density has a maximum there.", "The values leave out spin–orbit coupling.", "The remaining notes are on the crystal's structure and ground state.", "r²SCAN can choose the wrong magnetic order in a metal."], "structure": {"cell": {"a": 7.99, "b": 15.623, "c": 8.304}, "sites": [["Gd", "4c", 0.1585, 0.25, -0.001], ["Gd", "8d", -0.0035, 0.0935, 0.6818], ["Gd", "8d", 0.1656, 0.6251, 0.83], ["Sn", "4c", 0.0321, 0.25, 0.3968], ["Sn", "4c", 0.2914, 0.25, 0.6452], ["Sn", "8d", 0.1723, 0.0402, 0.0341]], "relaxed_in": "r²SCAN", "starting_structure": "a calculated one from the Open Quantum Materials Database"}, "values": {"mean_charges_e": {"Gd": 1.34, "Sn": -1.67}, "charges_of_unlike_sites_e": {"Gd1": 1.24, "Gd2": 1.41, "Gd3": 1.32, "Sn1": -1.67, "Sn2": -1.61, "Sn3": -1.71}, "mean_basin_volumes_Å3": {"Gd": 21.3, "Sn": 38.2}}, "ground_state": {"method": "r²SCAN", "program": "our DFT code", "energy_above_hull_meV_per_atom": 0, "magnetic_order": "ferromagnetic"}, "run_times": {"this_property": ["Our DFT code, r²SCAN single point with Bader charges (36 atoms, 100 k-points, spin-polarised): 8.8 min on 16 vCPUs (Intel Xeon)."]}}